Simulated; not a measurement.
{"title": "SiH₄(g) + H* → SiH₃* + H₂(g), at a surface N adatom on H-covered GaN(0001)-2×2 with N adatoms", "sort": "exchange with a surface group", "process": "epitaxy on GaN from the vapour, or its doping, pretreatment or contamination", "equation": "SiH₄(g) + H* → SiH₃* + H₂(g)", "surface": "H-covered GaN(0001)-2×2 with N adatoms: the face that ends in Ga, with one adatom over a hollow and one rest atom in each 2×2 unit. Each dangling bond bears H. The site is a surface N atom. In the equation, * marks a group on the surface.", "molecules": ["silane"], "series": [{"series": "exchange with a surface group, as the reaction changes (crystal: GaN; face: (0001)-2×2 with N adatoms; cover of the other sites: H; at a surface N adatom)", "what_changes": "the reaction", "here": "SiH₄(g) + H* → SiH₃* + H₂(g)"}, {"series": "exchange with a surface group, as the face changes (reaction: SiH₄(g) + H* → SiH₃* + H₂(g); crystal: GaN; cover of the other sites: H)", "what_changes": "the face", "here": "(0001)-2×2 with N adatoms, at a surface N adatom"}, {"series": "exchange with a surface group, as the crystal changes (reaction: SiH₄(g) + H* → SiH₃* + H₂(g); face: (0001)-2×2 with N adatoms; cover of the other sites: H; at a surface N adatom)", "what_changes": "the crystal", "here": "GaN"}], "method": {"slab": "The slab has 8 atomic layers, and was built at the bulk's r²SCAN+rVV10 lattice constants. Its lowest two layers are held, as is the underside's ending of H on three dangling bonds in four and BF₃ on the fourth. The top's reconstruction and cover were chosen, and weren't tested against others. For this record DFT relaxed all but the 45 held atoms of the slab's 126 (Ga₄₈B₃N₅₁H₁₅F₉), in a periodic cell of 11.01 by 11.01 Å at 120° (1.05 nm²) that is 30 Å high.", "dft": "Plane-wave PAW DFT in our DFT code, with a cutoff of 570 eV (around which the plane waves fade out), a 2×2 mesh of k-points shifted from Γ by 0.5 and 0.5 of a step, Gaussian smearing of 0.02 eV and a dipole correction. Each gas is one molecule in a box, at the same cutoff. Structures were converged on r²SCAN+rVV10's own forces, to 0.03 eV/Å unless a doubt says otherwise, by our optimiser, in which a learned potential only chooses the next point. Each energy is then a single point with a search for lower electronic states, magnetic ones included. The values in HSE06-D3(BJ), rev-vdW-DF2, RPBE and ωB97M-V are such single points on r²SCAN+rVV10's structures, and not those methods' own minima or saddles. RPBE has no dispersion term, so can put a state that dispersion binds, as it does a large adsorbed molecule, far too high.", "search": "Paths were searched with the potential PET-MAD (PET-MAD-S 1.6, learned from r²SCAN without spin), with D3(BJ) added. From 2 choices of reacting atoms it relaxed 311 poses with the bonds half made, tried to climb from 52 of them to saddles, and drove the bonds from 30 other starts, and found 4 paths, repeats included. The choices were of these sorts: the molecule's H atom bonds to the surface group's H atom, and the rest of the molecule stays on the surface; the molecule's Si atom gives one of its own H atoms to the leaving group, and takes the surface's. The lowest path left the gas's fragment unbound, and so was another reaction's. Proposals like it were set aside. One of the lowest paths was then tried in DFT. A path, or another reaction altogether, may exist.", "zero_point_terms": "They are harmonic, from the vibrations of 10 atoms at and around the reacting bonds, with all the others held. Each is for r²SCAN+rVV10's own states, and needn't suit a method whose value is between others.", "warnings": "The optimiser's points go through the program's interface for dynamics, which can warn of a trajectory's energy whenever the search jumps to an unrelated structure. A real change of electronic state at a given structure shows against its single point, and is then listed as a doubt."}, "known_errors": ["This sort of step hasn't been checked against measurements. Where 17 of our saddles' energies from the gas were set against experiments, mostly for small molecules on silicon and metals, r²SCAN+rVV10 was off by 0.38 eV on average (70% of their mean size), and too low in 16. On the same structures the error was 0.30 eV (55%) in rev-vdW-DF2, 0.28 eV (51%) in RPBE.", "In 94 random steps of this kind, a second search with two to four times the tries found a path more than 0.1 eV lower, or one with no barrier, in 6, where barriers averaged 1.0 eV. Six slower ones hadn't ended, and neither search can find a mechanism that wasn't among its routes.", "On our structures, mostly of non-metals, VASP's single points repeated 133 of r²SCAN+rVV10's barriers to 0.008 eV on average (1% of their mean size), and 159 reaction energies to 0.012 eV (1%). A finer k-mesh moved such values by under 0.01 eV on average (under 1%), and by 0.17 eV at most.", "Energies are electronic ones, extrapolated to no smearing, with no zero-point, thermal or entropy terms and no spin–orbit coupling. They hold for this slab and coverage, and the slab's size wasn't varied for this case."], "reacting_bonds": {"where_the_product's_search_began": "the molecule's Si atom gives one of its own H atoms to the leaving group, and takes the surface's", "bonds_to_form": ["Si127–N119", "Si127–H125", "H129–H128"], "bonds_to_break": ["Si127–H128", "Si127–H129", "N119–H125"]}, "outcome": "No path for this step was found, so the barrier is unknown. One search ended thus: “It reacted in another way first.” The product is the lowest that a separate search with the potential found, relaxed by DFT.", "values": [{"quantity": "barrier", "definition": "No path was found.", "eV": null}, {"quantity": "adsorption energy", "definition": "The energy of the adsorbed complex less that of the reactants apart. It's negative where the gas binds, before it reacts. Only places near the reacting sites were searched.", "eV": {"r²SCAN+rVV10": -0.25, "HSE06-D3(BJ)": -0.34, "rev-vdW-DF2": -0.21, "RPBE": 0.17, "ωB97M-V": -0.29}, "agreement": "The slab's 4 methods with dispersion agree on the sign, and span 0.13 eV, or 52% of r²SCAN+rVV10's value. RPBE, without dispersion, has the opposite sign to r²SCAN+rVV10.", "zero_point_term_to_add_eV": {"r²SCAN+rVV10": 0.02}}, {"quantity": "reaction energy", "definition": "The energy of the products apart less that of the reactants apart. It's negative where the step releases energy.", "eV": {"r²SCAN+rVV10": -0.5, "HSE06-D3(BJ)": -0.56, "rev-vdW-DF2": -0.49, "RPBE": -0.2, "ωB97M-V": -0.51}, "agreement": "The slab's 4 methods with dispersion agree on the sign, and span 0.07 eV, or 14% of r²SCAN+rVV10's value. RPBE, without dispersion, has the same sign as r²SCAN+rVV10.", "zero_point_term_to_add_eV": {"r²SCAN+rVV10": -0.16}}], "states": {"about": "All of these are r²SCAN+rVV10's, unless a key names another method. An atom's number is its place in the cell, and a bonded neighbour is any atom within about 1.3 times the sum of the covalent radii, which at a saddle can be a mere contact. Energies count from the surface before the step, with any arriving gas far away. Stiff vibrations are the harmonic ones above 1300 cm⁻¹, of the atoms around the reacting bonds alone. A slab's gap and edges are those of the whole thin slab at its k-points, surface states and underside included, so they aren't the material's own. Those points omit Γ, so they can overstate even the slab's gap, and serve only to compare states. Where a molecule has no bound empty level, its LUMO is a state of its box. The dipole is the whole cell's, and is positive where its positive end is on top.", "in_order": [{"state": "the surface before the step", "is": "a minimum", "lengths_Å": {"N119–H125": 1.02}, "stiff_vibrations_per_cm": [3511], "bonded_neighbours_Å": {"N119": "H125 1.02, Ga10 2.06, Ga7 2.06, Ga6 2.06", "H125": "N119 1.02"}, "bader_charges_e": {"N119": -1.41, "H125": 0.37}, "gap_eV": {"r²SCAN+rVV10": 2.74, "HSE06-D3(BJ)": 3.58}, "band_edges_from_the_vacuum_eV": {"r²SCAN+rVV10": {"highest_filled": -5.55, "lowest_empty": -2.81}, "HSE06-D3(BJ)": {"highest_filled": -6.02, "lowest_empty": -2.44}}, "dipole_e_Å": 1.57}, {"state": "the arriving gas", "is": "a molecule of SiH₄", "lengths_Å": {"H129–H128": 2.42, "Si127–H128": 1.48, "Si127–H129": 1.48}, "stiff_vibrations_per_cm": [2237, 2242, 2242, 2243], "bonded_neighbours_Å": {"Si127": "H130 1.48, H129 1.48, H128 1.48, H131 1.48", "H128": "Si127 1.48", "H129": "Si127 1.48"}, "bader_charges_e": {"Si127": 2.77, "H128": -0.69, "H129": -0.69}, "homo_lumo_gap_eV": {"r²SCAN+rVV10": 8.8, "HSE06-D3(BJ)": 9.0}}, {"state": "the adsorbed complex", "is": "a minimum off the path, the lowest that was found with the gas whole, which may lie at another site", "energy_eV": -0.25, "lengths_Å": {"H129–H128": 2.42, "Si127–H128": 1.48, "Si127–H129": 1.48, "H131–Ga7": 2.93, "H128–Ga5": 3.01}, "stiff_vibrations_per_cm": [2217, 2220, 2234, 2238, 3513], "bonded_neighbours_Å": {"Ga5": "N18 1.94, N15 1.94, N19 2.03, N118 2.06", "Ga7": "N22 1.94, N17 1.94, N19 2.03, N119 2.07", "Si127": "H129 1.48, H130 1.48, H128 1.48, H131 1.48", "H128": "Si127 1.48", "H129": "Si127 1.48", "H131": "Si127 1.48"}, "bader_charges_e": {"Ga5": 1.62, "Ga7": 1.62, "Si127": 2.76, "H128": -0.7, "H129": -0.69, "H131": -0.69, "sum over the atoms from the gas": -0.01}, "gap_eV": {"r²SCAN+rVV10": 2.76, "HSE06-D3(BJ)": 3.61}, "dipole_e_Å": 1.62}, {"state": "the surface after the step", "is": "a minimum", "lengths_Å": {"Si127–N119": 1.73, "Si127–H125": 1.49, "N119–H125": 2.66}, "stiff_vibrations_per_cm": [2176, 2177, 2189], "bonded_neighbours_Å": {"N119": "Si127 1.73, Ga6 2.09, Ga10 2.09, Ga7 2.09", "H125": "Si127 1.49", "Si127": "H125 1.49, H130 1.49, H131 1.49, N119 1.73"}, "bader_charges_e": {"N119": -1.86, "H125": -0.71, "Si127": 2.89}, "gap_eV": {"r²SCAN+rVV10": 2.75, "HSE06-D3(BJ)": 3.6}, "band_edges_from_the_vacuum_eV": {"r²SCAN+rVV10": {"highest_filled": -6.0, "lowest_empty": -3.25}, "HSE06-D3(BJ)": {"highest_filled": -6.48, "lowest_empty": -2.88}}, "dipole_e_Å": 1.31}, {"state": "the leaving gas", "is": "a molecule of H₂", "lengths_Å": {"H129–H128": 0.74}, "stiff_vibrations_per_cm": [4427], "bonded_neighbours_Å": {"H128": "H129 0.74", "H129": "H128 0.74"}, "bader_charges_e": {"H128": 0.0, "H129": 0.0}, "homo_lumo_gap_eV": {"r²SCAN+rVV10": 10.91, "HSE06-D3(BJ)": 11.49}}]}, "structures": {"about": "Positions in Å of the reacting groups and the atoms that hold them, with the vacuum along +z. The slab is periodic in its plane, so two bonded atoms may be printed a cell apart. The minima and saddles are r²SCAN+rVV10's.", "the surface before the step": "Ga6 3.59 3.32 16.45; Ga7 1.08 4.77 16.45; Ga10 3.59 6.21 16.45; N119 2.75 4.77 17.66; H125 2.75 4.77 18.68", "the surface after the step": "Ga6 3.59 3.32 16.43; Ga7 1.08 4.77 16.43; Ga10 3.59 6.21 16.43; N119 2.75 4.77 17.69; H125 1.94 3.65 19.96; Si127 2.75 4.77 19.42; H130 4.13 4.63 19.96; H131 2.18 6.04 19.96"}, "run_times": ["relaxations with the learned potential PET-MAD and D3(BJ) (126 atoms): 47 s on 8 vCPUs (AMD EPYC).", "search for the step's paths with the learned potential PET-MAD and D3(BJ), 2 runs (131 atoms): 4,114 to 5,902 s each on 16 vCPUs (Intel Xeon).", "r²SCAN+rVV10 relaxation in our DFT code, with the learned potential PET-MAD choosing the steps, 7 runs (126 to 131 atoms): 82 to 305 s each on 16 vCPUs (AMD EPYC, Intel Xeon).", "r²SCAN+rVV10 single point in our DFT code, with a search for lower electronic states, 10 runs (126 to 131 atoms): 141 to 269 s each on 16 vCPUs (AMD EPYC, Intel Xeon).", "r²SCAN+rVV10 relaxation of a molecule in our DFT code, with the learned potential PET-MAD choosing the steps, 3 runs (2 to 5 atoms): 22 to 28 s each on 8 vCPUs (AMD EPYC).", "r²SCAN+rVV10 single point of a molecule in our DFT code, with a search for lower electronic states, 3 runs (2 to 5 atoms): 20 to 29 s each on 8 vCPUs (AMD EPYC).", "r²SCAN+rVV10 search for saddles and their ends in our DFT code, with the learned potential PET-MAD choosing the steps, 3 runs (131 atoms): 1,039 to 1,814 s each on 16 vCPUs (AMD EPYC).", "rev-vdW-DF2 single point of a molecule in our DFT code, with a search for lower electronic states, 3 runs (2 to 5 atoms): 12 to 18 s each on 8 vCPUs (AMD EPYC).", "RPBE single point of a molecule in our DFT code, with a search for lower electronic states, 3 runs (2 to 5 atoms): 7 to 11 s each on 8 vCPUs (AMD EPYC).", "HSE06-D3(BJ) single point of a molecule in our DFT code, with a search for lower electronic states, 3 runs (2 to 5 atoms): 11 to 21 s each on 8 vCPUs (AMD EPYC).", "ωB97M-V single point of a molecule in our DFT code, with a search for lower electronic states, 3 runs (2 to 5 atoms): 43 to 58 s each on 8 vCPUs (AMD EPYC).", "rev-vdW-DF2 single point in our DFT code, with a search for lower electronic states, 4 runs (126 to 131 atoms): 107 to 164 s each on 16 vCPUs (AMD EPYC).", "RPBE single point in our DFT code, with a search for lower electronic states, 4 runs (126 to 131 atoms): 88 to 146 s each on 16 vCPUs (AMD EPYC).", "HSE06-D3(BJ) single point in our DFT code, with a search for lower electronic states, 4 runs (126 to 131 atoms): 26 to 34 s each on one H200.", "ωB97M-V single point in our DFT code, with a search for lower electronic states, 4 runs (126 to 131 atoms): 66 to 81 s each on one H200.", "rev-vdW-DF2 single points on 4 structures in our DFT code, with a search for lower electronic states (131 atoms): 657 s on 16 vCPUs (AMD EPYC).", "RPBE single points on 4 structures in our DFT code, with a search for lower electronic states (131 atoms): 653 s on 16 vCPUs (AMD EPYC).", "HSE06-D3(BJ) single points on 4 structures in our DFT code, with a search for lower electronic states (131 atoms): 97 s on one H200.", "ωB97M-V single points on 4 structures in our DFT code, with a search for lower electronic states (131 atoms): 308 s on one H200.", "r²SCAN+rVV10 force constants by finite differences in our DFT code, 8 runs (126 to 131 atoms): 429 to 1,589 s each on 16 vCPUs (AMD EPYC).", "r²SCAN+rVV10 force constants by finite differences in our DFT code, 3 runs (2 to 5 atoms): 24 to 80 s each on 8 vCPUs (AMD EPYC, Intel Xeon).", "search for the lowest product with the learned potential PET-MAD and D3(BJ) (131 atoms): 275 s on 16 vCPUs (Intel Xeon)."]}